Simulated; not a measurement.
{"formula": "Sc3Zr2Bi3", "space_group": "P6_3/mcm", "property": "plasma frequency and Fermi velocity", "method": {"name": "r²SCAN", "program": "The DFT code and BoltzTraP2 26.3.1", "known_error": "In our tests on 28 metals, its plasma frequencies missed the measured ones by 13% in the median and were mostly too high, most of all in the magnets Fe and FeSn, at 1.7 and 2.6 times the measured."}, "notes": ["BoltzTraP2 interpolated the bands from 768 irreducible k-points. The sums over the Fermi surface are at 300 K, without spin–orbit coupling. The plasma frequency is Drude's, unscreened. All electrons are taken to have one mean free path λ, which isn't calculated. Correlations that make electrons heavier are left out."], "values": {"plasma_frequency_eV": 2.8, "rms_fermi_velocity_1e5_m_per_s": 3.97, "resistivity_times_mean_free_path_1e-16_ohm_m2": 26.6, "lowest_plasma_frequency_eV": 2.33, "highest_plasma_frequency_eV": 3.55, "resistivity_times_mean_free_path_along_best_axis_1e-16_ohm_m2": 18.7, "resistivity_times_mean_free_path_along_worst_axis_1e-16_ohm_m2": 33.6}, "structure": {"cell": {"a": 8.695, "c": 5.924}, "sites": [["Sc", "6g", 0.2564, 0, 0.25], ["Zr", "4d", "1/3", "2/3", 0], ["Bi", "6g", 0.6195, 0, 0.25]], "relaxed_in": "r²SCAN", "starting_structure": "a calculated one from the Alexandria database"}, "ground_state": {"method": "r²SCAN", "program": "dft", "energy_above_hull_meV_per_atom": 36, "magnetic_order": "none"}, "notes_on_the_results": {"notes": ["The plasma frequency is 2.33 eV in the ab plane and 3.55 along c, with a root mean square of 2.80. On their own k-mesh, these sums have 0.46 states per eV and atom at the Fermi level.", "The resistivity times λ is 33.6 × 10⁻¹⁶ Ω m² in the ab plane and 18.7 along c, with a harmonic mean of 26.6."]}, "run_times": {"this_property": ["r²SCAN single point with band energies, 9 runs (16 atoms, 175 k-points): from 11 s (bands at 60 k-points) to 66 s (bands at 768 k-points) on 16 vCPUs (AMD EPYC), summing to 5.2 min.", "BoltzTraP2, band interpolation and Boltzmann transport, 5 runs (16 atoms): from 3 s (10 bands, 30 irreducible k-points) to 8 s (9 bands, 768 irreducible k-points) on 4 vCPUs (AMD EPYC), summing to 21 s.", "Together these used 85 vCPU-minutes."]}}